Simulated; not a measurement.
{"formula": "LaYRhZn", "space_group": "F-43m", "property": "orbital make-up of the electronic states", "method": {"name": "r²SCAN, with Löwdin's projections of the states", "program": "our DFT code", "known_error": "In our tests on 61 crystals, our DFT code and VASP agreed within 0.05 eV on a centre and 1 point on a share nine times in ten, but another choice of orbitals often changes a share by 10 to 60% of itself, and typically moves a centre by 0.1 eV, or by 0.3 for an early metal's d and 0.7 for a metal's p."}, "notes": ["Our DFT code projects the states on free atoms' orbitals, made orthogonal by Löwdin's method, and our own script averages over energy, so counts and shares are approximate.", "A shell's centre is the mean energy of the middle 80% of its filled states, over all its element's atoms, and its marks are the means around their 10% and 90% points. Its count includes its share of the bonds, so a formally empty shell has one too.", "In our tests against measurement (in arXiv:1505.05245 and arXiv:2007.11150), r²SCAN put the d states of Zn and Cd 1.6 to 3.2 eV too high.", "Energies are from the Fermi level, and states are counted down to −12 eV, or −17 for La 5d, Y 4d and Zn 3d. A shell may have gaps between its marks, so its centre is a mean and needn't be a level. Weight in a distant band can pull a mark far out, and the centre too.", "Densities of states are of both spins, and are converged to about 5%, except beside narrow peaks and in dips. Those at the Fermi level are averaged over about 0.1 eV, so beside a steep edge they take in its tail.", "The rest of the states lies in shells that aren't named, such as most elements' outer s, or in no orbital, as between the atoms. Most metals' empty p shells aren't projected on, so their neighbours' counts and shares take in part of that weight.", "The d shells of La and Y are wide enough to take in part of the neighbours' states, so their weight in the filled states and at the Fermi level can be too high.", "The f shell of La is empty in the free atom, so its count is mixed in from other states, and its weight in the filled states and at the Fermi level depends much on the projection."], "values": {"filled_shells": {"La 5d": {"electrons_per_atom": 2.6, "centre_eV": -2.09, "lower_mark_eV": -4.4, "upper_mark_eV": -0.3}, "La 4f": {"electrons_per_atom": 0.2, "centre_eV": -1.64, "lower_mark_eV": -3.1, "upper_mark_eV": -0.2}, "Y 4d": {"electrons_per_atom": 2.1, "centre_eV": -2.09, "lower_mark_eV": -5.2, "upper_mark_eV": -0.4}, "Rh 4d": {"electrons_per_atom": 8.4, "centre_eV": -2.26, "lower_mark_eV": -2.9, "upper_mark_eV": -1.4}, "Zn 3d": {"electrons_per_atom": 9.9, "centre_eV": -7.48, "lower_mark_eV": -7.5, "upper_mark_eV": -7.4}}, "states_at_the_fermi_level_per_eV_per_atom": 0.57, "mean_states_per_eV_per_atom_in_ranges_from_the_fermi_level": {"−1.5 to 0 eV": 0.52, "−0.3 to 0 eV": 0.57, "0 to 0.3 eV": 0.63, "0 to 1.5 eV": 0.87}, "shares_at_the_fermi_level_percent": {"La 5d": 30, "Y 4d": 23, "Rh 4d": 17, "La 4f": 4, "the rest": 26}, "states_at_the_fermi_level_per_eV_per_atom_of_its_element": {"La 5d": 0.68, "La 4f": 0.087, "Y 4d": 0.52, "Rh 4d": 0.38, "Zn 3d": 0.011}}, "structure": {"cell": {"a": 7.151}, "sites": [["La", "4a", 0, 0, 0], ["Y", "4b", 0.5, 0.5, 0.5], ["Rh", "4c", 0.25, 0.25, 0.25], ["Zn", "4d", 0.75, 0.75, 0.75]], "relaxed_in": "r²SCAN", "starting_structure": "a calculated one from the Alexandria database"}, "ground_state": {"method": "r²SCAN", "program": "our DFT code", "energy_above_hull_meV_per_atom": 99, "magnetic_order": "none"}, "notes_on_the_results": {"notes": ["Within 1.5 eV of the Fermi level the density of states, per eV and atom and averaged over about 0.1 eV, is highest (1.68) at +1.20 eV. It stays above half of that from +0.63 to +1.38 eV. Within 1.5 eV of the Fermi level it is lowest (0.18) at −1.30 eV."]}, "run_times": {"this_property": ["Our DFT code, r²SCAN single point with density of states (4 atoms, 9×9×9 k-mesh, 16×16×16 k-mesh for the density of states): 17 s on 4 vCPUs (AMD EPYC)."]}}